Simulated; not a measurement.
{"formula": "Ba2LaIrO6", "space_group": "C2/m", "property": "magnetic ground state among collinear orders", "method": {"name": "r²SCAN", "program": "dft", "known_error": "On oxides and halides that come out as metals without a U in our tests, it told rightly whether a magnet has a net moment or is an antiferromagnet in 25 of 44, and gave moments to 32 of 38 that have no magnetic order. Its competing phases and elements may have used any of our builds. Put on one zero, their energies agreed within 0.13 meV per atom in nine of ten, but about one magnetic run in fifty ended in another state."}, "notes": ["The moments are spins alone, and a site's is that within a sphere whose radius is about 0.4 of its atom's shortest bond. That holds only a third to three quarters of a 4d or 5d ion's spin.", "A label such as O1 counts that element's sites, in the structure's order.", "The values with spin–orbit coupling rest on a further run, with no atom moved and the spins started along c. All the others leave it out.", "Without a U, r²SCAN can turn an insulating oxide or halide with moments into a metal.", "The magnetic orders were compared without spin–orbit coupling, which is strong on Ir, and can change which is lowest.", "r²SCAN can give a metal moments that are too large, or that the real one lacks, and can choose the wrong order."], "caution": "Some of these results are doubtful; see the notes after them.", "structure": {"cell": {"a": 10.472, "b": 6.034, "c": 6.106, "beta": 125.31}, "sites": [["Ba", "4i", 0.2477, 0, 0.7454], ["La", "2a", 0, 0, 0], ["Ir", "2d", 0, 0.5, 0.5], ["O", "4i", 0.2732, 0, 0.2273], ["O", "8j", 0.024, 0.2704, 0.2975]], "relaxed_in": "r²SCAN", "starting_structure": "a calculated one from the Materials Project"}, "values": {"magnetic_order": "ferromagnetic", "kind_of_order_is_decided_in_this_method": true, "net_moment_μB_per_formula_unit": 2.0, "magnetisation_T": 0.15, "site_moments_μB": {"Ir": 0.87, "O1": 0.12, "O2": 0.11}, "spin_polarisation_at_fermi_level_percent": -100, "whole_band_gap_of_the_insulating_spin_eV": 3.42, "with_spin_orbit": {"sizes_of_spin_moments_μB": {"Ir": 0.77}, "net_spin_moment_μB_per_formula_unit": 1.76}, "without_it_on_the_same_k_points": {"sizes_of_spin_moments_μB": {"Ir": 0.87}, "net_spin_moment_μB_per_formula_unit": 2.0}, "list_of_orders": [{"order": "parallel spins", "energy_meV_per_magnetic_atom": 0}, {"order": "spins opposed in 1/3 of the Ir–Ir pairs at 6.04 Å, 1/4 at 6.07 Å and none at 6.11 Å", "energy_meV_per_magnetic_atom": 18.9}, {"order": "spins opposed in 2/3 of the Ir–Ir pairs at 6.04 Å, half at 6.07 Å and none at 6.11 Å", "energy_meV_per_magnetic_atom": 35}, {"order": "spins opposed in 2/3 of the Ir–Ir pairs at 6.04 Å, none at 6.07 Å and all at 6.11 Å", "energy_meV_per_magnetic_atom": 38}]}, "ground_state": {"method": "r²SCAN", "program": "dft", "energy_above_hull_meV_per_atom": 0}, "notes_on_the_results": {"notes": ["By their coarse meshes of k-points, the list's energies can be several meV off.", "The polarisation is averaged over about 0.1 eV, and is negative since it favours the minority spin.", "This is the lowest state found from eight collinear starts. The list's distances and energies, per Ir, are from rougher runs with fewer k-points, on the structure relaxed from parallel spins. With the two compared states relaxed and with the full k-points, the best other state of short period (spins opposed in 2/3 of the pairs at 6.04 Å, half at 6.07 Å and none at 6.11 Å) lies 20 meV per Ir higher. An order that turns over less often, as with two layers up and two down, or unevenly, as with one spin in four, lies closer to parallel spins, at +9.5 meV per Ir with the full k-points, but isn't counted as the best other state. The list leaves out further states, from +41 up.", "The best other state, which lay at +35 meV per Ir in the rougher runs, has relaxed into a structure that differs from the ground state's by a strain of up to 1.3% and shifts of up to 0.21 Å. A start with parallel spins that is relaxed from there reaches no clearly lower form.", "It is a half-metal, with its gap in the majority spin.", "Spin–orbit coupling takes the ground state's density of states at the Fermi level from 0.34 to 0.19 per eV per atom.", "By the formula's charges, its Ir has four 5d electrons, and in an octahedron spin–orbit coupling usually leaves such an ion with no moment (J = 0). So the real crystal may well have no moments on Ir, and no order of them. In our tests K₂OsBr₆ and Ba₂YIrO₆ kept their moments even with the coupling, though both are really non-magnetic (Warzanowski et al., doi:10.1103/PhysRevB.108.125120, 2023; and Hammerath et al., arXiv:1707.06027, 2017)."]}}